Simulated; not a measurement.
{"formula": "NdAuGe", "space_group": "P6_3mc", "property": "phonon spectrum", "method": {"name": "harmonic phonons by finite displacements in r²SCAN", "program": "Our DFT code for the forces and phonopy 4.13 for the interpolation, with our own scripts for the force constants and sums", "known_error": "In our tests on crystals that r²SCAN makes metals without moments, the entropy at 298 K was typically 2% from the measured one and at worst 13% too low (13 crystals), the highest optical frequency at Γ, without any longitudinal shift, typically 4% and at worst 14% (14), and the zone's boundary wasn't tested."}, "notes": ["The force constants are from frozen waves at 8 distinct wavevectors, on a superlattice that is at least 15 Å across.", "The electrons are smeared by 0.15 eV, which weakens any anomaly that comes from the Fermi surface.", "The sums over the modes are given whether or not the crystal survives to each temperature, and leave out anharmonicity, thermal expansion and the electrons' part.", "The sums also lack the part of the 4f electrons that are held in the core.", "The k-points can move a metal's low modes far: in our tests a denser mesh raised one by half in one metal, and made a large imaginary one real in another.", "An instability that the Fermi surface causes between the calculated wavevectors could be missed, as could a weak one to a uniform strain.", "The Debye temperature is that of a Debye spectrum with the same mean frequency, and can lie far from the usual one, which rests on the sound waves.", "The dispersion's lines are in the reciprocal axes of the conventional cell, and run from Γ up to the wave that doubles the primitive cell. A point with * is interpolated, which is least sure for the lowest branches, and can make a real mode imaginary.", "Our tests of these vibrations against measurement had no crystal with a partly filled 4f shell in the core.", "The values leave out spin–orbit coupling.", "The remaining notes are on the crystal's structure and ground state.", "Nd is calculated as trivalent, with its 4f electrons held in the core, so their moment and levels are left out. Its PAW file is pslibrary's, regenerated with an added f projector that was set by agreement with VASP.", "The ground state's values with spin–orbit coupling are our DFT code's without it, plus the changes that VASP finds in r²SCAN, since our DFT code can't add it with our PAW files that hold 4f electrons in the core."], "caution": "The crystal's structure or ground state is in some doubt; see the notes after the results.", "values": {"has_imaginary_modes": false, "highest_frequency_cm-1": 218, "optical_frequencies_at_gamma_cm-1": [67, 68, 68, 74, 88, 88, 103, 103, 112, 123, 146, 191, 191, 191, 191], "frequencies_at_zone_boundary_cm-1": {"M": [42, 58, 60, 63, 71, 80, 82, 86, 92, 101, 104, 115, 122, 130, 198, 203, 204, 210], "L": [43, 43, 62, 62, 75, 75, 89, 89, 96, 96, 108, 108, 123, 123, 200, 200, 207, 207], "A": [43, 43, 43, 43, 53, 53, 91, 91, 98, 98, 98, 98, 142, 142, 192, 192, 192, 192]}, "dispersion_cm-1": {"(ζ, 0, 0)": {"ζ = 0": [0, 0, 0, 67, 68, 68, 74, 87, 87, 103, 103, 112, 123, 146, 191, 191, 191, 191], "ζ = 1/8*": [23, 23, 43, 62, 68, 72, 74, 88, 89, 102, 102, 115, 124, 142, 192, 193, 195, 196], "ζ = 1/4": [42, 43, 52, 67, 71, 78, 80, 88, 94, 97, 98, 120, 125, 131, 196, 198, 199, 203], "ζ = 3/8*": [44, 55, 56, 65, 68, 81, 86, 87, 94, 96, 103, 119, 123, 127, 198, 202, 203, 208], "ζ = 1/2": [42, 58, 60, 63, 71, 80, 82, 86, 92, 101, 104, 115, 122, 130, 198, 203, 204, 210]}, "(ζ, ζ, 0)": {"ζ = 0": [0, 0, 0, 67, 68, 68, 74, 87, 87, 103, 103, 112, 123, 146, 191, 191, 191, 191], "ζ = 1/6*": [46, 47, 54, 67, 75, 76, 81, 94, 94, 97, 98, 121, 125, 128, 193, 198, 204, 207], "ζ = 1/4": [45, 56, 66, 68, 75, 77, 84, 92, 95, 101, 111, 117, 123, 124, 192, 195, 213, 214], "ζ = 1/3*": [51, 51, 71, 72, 72, 77, 83, 94, 94, 108, 114, 114, 123, 123, 192, 192, 214, 218], "ζ = 1/2": [42, 58, 60, 63, 71, 80, 82, 86, 92, 101, 104, 115, 122, 130, 198, 203, 204, 210]}, "(0, 0, ζ)": {"ζ = 0": [0, 0, 0, 67, 68, 68, 74, 87, 87, 103, 103, 112, 123, 146, 191, 191, 191, 191], "ζ = 1/8*": [11, 11, 17, 66, 66, 66, 75, 89, 89, 103, 103, 115, 119, 148, 191, 191, 191, 191], "ζ = 1/4*": [22, 22, 32, 60, 60, 64, 78, 92, 92, 102, 102, 111, 123, 149, 191, 191, 192, 192], "ζ = 3/8*": [33, 33, 44, 52, 52, 60, 84, 95, 95, 100, 100, 101, 133, 148, 192, 192, 192, 192], "ζ = 1/2": [43, 43, 43, 43, 53, 53, 91, 91, 98, 98, 98, 98, 142, 142, 192, 192, 192, 192]}}, "density_of_states": {"bin_width_cm-1": 20, "percent_of_modes": [0, 2, 13, 19, 20, 12, 11, 0, 0, 13, 10]}, "mean_frequency_cm-1": 111, "mean_frequency_by_element_cm-1": {"Nd": 97, "Au": 82, "Ge": 155}, "debye_temperature_of_the_mean_frequency_K": 214, "widest_gap_cm-1": 42, "branch_groups": [{"branches": 14, "range_cm-1": [0, 149], "kinetic_energy_percent": {"Nd": 42, "Au": 40, "Ge": 18}}, {"branches": 4, "range_cm-1": [191, 218], "kinetic_energy_percent": {"Ge": 86, "Au": 11}}], "zero_point_energy_meV_per_atom": 20.7, "vibrational_free_energy_meV_per_atom": {"50 K": 19, "100 K": 12, "200 K": -16, "298 K": -56, "600 K": -223, "1000 K": -504}, "vibrational_entropy_J_per_K_mol_atoms": {"50 K": 7.6, "100 K": 19.0, "200 K": 34.2, "298 K": 43.7, "600 K": 60.9, "1000 K": 73.6}, "isochoric_heat_capacity_J_per_K_mol_atoms": {"50 K": 12.6, "100 K": 19.9, "200 K": 23.4, "298 K": 24.2, "600 K": 24.8, "1000 K": 24.9}, "isochoric_specific_heat_at_298_K_J_per_g_K": 0.176, "mean_on_site_force_constant_N_per_m": {"Nd": 87, "Au": 97, "Ge": 116}, "rms_displacement_along_one_axis_at_298_K_Å": {"Nd": 0.091, "Au": 0.097, "Ge": 0.094}, "rms_displacement_along_one_axis_at_0_K_Å": {"Nd": 0.037, "Au": 0.036, "Ge": 0.043}, "rms_displacement_by_axis_at_298_K_Å": {"Nd": {"c": 0.085, "perpendicular to c": 0.093}, "Au": {"c": 0.119, "perpendicular to c": 0.084}, "Ge": {"c": 0.12, "perpendicular to c": 0.078}}}, "structure": {"cell": {"a": 4.44, "c": 7.988}, "sites": [["Nd", "2a", 0, 0, 0], ["Au", "2b", "1/3", "2/3", 0.2336], ["Ge", "2b", "1/3", "2/3", 0.7769]], "relaxed_in": "r²SCAN", "starting_structure": "a calculated one from the Materials Project"}, "ground_state": {"method": "r²SCAN", "program": "our DFT code", "energy_above_hull_meV_per_atom": 0, "magnetic_order_without_4f_moments": "none"}, "notes_on_the_results": {"notes": ["The zone's boundary is listed only where a wave doubles the cell. The softest mode there has 66% of its kinetic energy on Au and 28% on Nd. Au moves furthest.", "The remaining notes are on the crystal's structure and ground state.", "Learned potentials relaxed some other structures of this formula and put them higher, and DFT didn't calculate them, so one may still be lower."]}, "run_times": {"this_property": ["Our DFT code, r²SCAN single point (6 atoms, 1,152 k-points): 43 s on 4 vCPUs (Intel Xeon).", "Our DFT code, r²SCAN single point, 43 runs: from 60 s (6 atoms, 1,152 k-points) to 10 min (24 atoms, 288 k-points) on 16 vCPUs, summing to 3.1 h.", "phonopy, phonon spectrum and thermal properties from given force constants (6 atoms): 2 s on 4 vCPUs (AMD EPYC).", "phonopy, phonon density of states from given force constants (6 atoms): 2 s on 4 vCPUs (AMD EPYC).", "phonopy, phonon dispersion from given force constants (6 atoms): 2 s on 4 vCPUs (AMD EPYC).", "Together these used 50 vCPU-hours."]}}